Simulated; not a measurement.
{"material": "amorphous Si₄₀H₃₀N₃₀ at 1.985 g/cm³", "family": "covalent amorphous films", "design": {"base": "Si", "second": "H", "second_percent": 30, "third": "N", "third_percent": 30, "fourth": null, "fourth_percent": 0, "packing": 79}, "nominal_atomic_percent": {"H": 30.0, "N": 30.0, "Si": 40.0}, "method": "One cell of this glass, which learned potentials quenched from the melt and DFT then relaxed. One cell's values scatter about the glass's. Springs hindered gas molecules from forming while it was hot, and where there is Si they also hinder any O from bonding to C or H. The density is an input. So fast a quench leaves far more dangling bonds than a real film has, and the composition may really crystallise or unmix. VASP then calculated the cells in r²SCAN+rVV10 at one k-point, without spin. A cell counts as relaxed if no force is over 0.15 eV/Å. A learned potential proposes how the ions follow a strain or a field, and directions in which it slides are pinned. That can leave one cell's modulus a fifth too high. The moduli are Voigt's averages, an upper bound. Neighbours are counted within 0.4 Å of the sum of their covalent radii but not across four-membered rings, and their means are over the atoms other than hydrogen. The mean bond length averages each kind of bond's median, and leaves out bonds to hydrogen. The formation energy is from the elements' crystals and molecules, whose runs had their own cutoff and k-meshes, with no correction. The electrons' responses are plain r²SCAN's. The spectrum is of independent electrons on a finer mesh, with the empty bands raised by HSE06's shift. The index is at 633 nm, from ε∞ in a finite field, with that spectrum's dispersion. A defect's absorption can pull a cell's index below √ε∞.", "check_against_measurements": {"summary": "Against measurements on deposited films, at their measured densities, this method's mean error, and its root-mean-square error in a change, were: Young's modulus 15% high and 31% (9 cases, and 4 with no value); index 31% high and 76% (10 cases, and 7 with no value); dielectric constant κ 4% low and 23% (13 cases, and 1 with no value). Over amorphous materials of all sorts, they were 1% high and 2% for 50 bond lengths, and 1% high and 13% for 53 coordination numbers. The index did no better than predicting no change. No formation energy or thermal conductivity was compared.", "properties": {"Young's modulus": {"bar": "missed, with an error in a change of 31%, against a bar of 22% and 143% for predicting no change", "least_change_taken_as_resolved": "37%"}, "dielectric constant κ": {"bar": "missed, with an error in a change of 23%, against a bar of 15% and 40% for predicting no change", "least_change_taken_as_resolved": "27%"}, "mean bond length": {"bar": "missed, with an error in a change of 2.7% among films, against a bar of 2% and 22% for predicting no change", "least_change_taken_as_resolved": "4%"}, "mean coordination number": {"bar": "missed, with an error in a change of 13% (15% among films), against a bar of 10% and 69% for predicting no change", "least_change_taken_as_resolved": "17%"}}, "failed": {"refractive index": "an error in a change of 76%, against a bar of 3.5% and 18% for predicting no change"}}, "atoms_in_the_cell": {"H": 38, "N": 38, "Si": 51}, "density_g_per_cm3": 1.985, "youngs_modulus_gpa": 60.851, "mean_coordination": 3.551, "mean_bond_length_angstrom": 1.856, "formation_energy_ev_per_atom": -0.495, "pressure_gpa": -1.206, "bulk_modulus_gpa": 40.33, "shear_modulus_gpa": 24.369, "hse06_gap_between_levels_at_gamma_ev": 0.406, "failures": ["It gave no response to a field. Its gap in r²SCAN is under 0.25 eV, which is too narrow for a finite field."], "structure_from_the_learned_potential": {"cubic_cell_side_angstrom": 11.877, "positions_angstrom": {"H": [[3.877, 3.34, 6.991], [7.053, 7.747, 1.558], [10.049, 9.022, 6.949], [7.926, 0.543, 8.738], [11.684, 1.168, 10.722], [4.242, 0.59, 4.854], [9.499, 11.337, 2.794], [10.55, 10.99, 9.716], [3.897, 8.065, 8.095], [4.613, 8.947, 9.884], [5.362, 10.914, 4.247], [3.172, 1.3, 10.703], [9.207, 6.703, 7.046], [7.619, 9.828, 2.663], [6.882, 8.586, 10.24], [0.537, 2.065, 1.965], [8.101, 10.705, 9.59], [10.797, 0.575, 1.044], [4.97, 6.651, 6.809], [9.353, 0.575, 11.037], [4.646, 4.978, 11.602], [4.71, 2.461, 2.521], [8.478, 9.415, 11.801], [4.446, 7.705, 2.864], [5.082, 1.216, 11.697], [7.076, 5.359, 1.192], [6.151, 9.012, 5.367], [10.498, 1.441, 3.929], [8.357, 2.957, 0.982], [4.091, 10.504, 11.613], [5.555, 6.848, 10.339], [5.482, 4.34, 3.907], [6.83, 11.505, 11.46], [11.102, 7.76, 11.312], [0.627, 9.879, 11.39], [0.63, 11.731, 2.914], [0.889, 4.167, 11.377], [7.064, 2.638, 2.289]], "N": [[6.756, 3.935, 6.369], [0.649, 8.434, 4.276], [11.348, 10.991, 5.155], [6.089, 1.99, 4.652], [3.542, 7.953, 5.291], [5.038, 11.523, 9.459], [1.731, 1.061, 5.103], [0.129, 3.562, 8.884], [9.545, 3.788, 7.787], [9.447, 8.648, 9.459], [8.254, 1.511, 6.466], [9.128, 6.417, 2.436], [1.231, 3.431, 6.411], [7.95, 10.948, 4.924], [9.7, 8.965, 3.938], [3.499, 11.586, 7.165], [10.919, 8.596, 6.594], [1.711, 1.312, 8.502], [2.301, 10.569, 4.699], [10.675, 3.846, 3.034], [8.777, 4.061, 10.52], [1.433, 5.741, 4.865], [10.492, 5.998, 9.603], [5.749, 1.723, 7.741], [10.224, 4.832, 0.497], [6.409, 11.222, 6.828], [8.517, 6.851, 11.47], [11.086, 1.471, 7.049], [10.509, 6.593, 4.74], [9.499, 10.99, 7.378], [2.506, 5.971, 7.483], [0.336, 8.494, 9.182], [1.778, 8.615, 6.776], [3.239, 3.542, 4.413], [0.075, 6.225, 2.413], [2.428, 10.397, 9.546], [0.512, 10.877, 7.653], [11.6, 5.71, 7.137]], "Si": [[3.081, 0.012, 5.507], [0.47, 9.136, 7.625], [4.048, 10.274, 10.147], [7.001, 4.628, 4.803], [5.931, 0.531, 10.7], [10.862, 7.699, 9.854], [8.251, 8.404, 10.731], [2.877, 5.266, 3.885], [9.725, 2.522, 6.57], [7.549, 2.664, 3.679], [7.104, 1.708, 9.101], [10.528, 1.259, 11.639], [5.117, 0.003, 7.773], [10.474, 5.338, 2.124], [11.118, 9.283, 4.849], [6.321, 10.456, 5.256], [2.799, 2.202, 9.591], [8.711, 10.333, 3.523], [6.424, 4.81, 7.9], [2.026, 11.508, 8.255], [3.115, 7.533, 6.975], [7.897, 6.59, 1.214], [2.579, 5.78, 9.269], [1.54, 5.358, 1.815], [6.896, 6.897, 4.974], [0.495, 3.314, 2.792], [4.777, 2.951, 3.914], [9.118, 7.302, 3.917], [9.412, 10.356, 9.041], [10.523, 6.797, 6.421], [4.525, 7.014, 4.193], [4.609, 3.159, 8.272], [0.916, 11.593, 4.344], [4.309, 6.153, 10.746], [1.69, 2.776, 4.841], [6.671, 2.23, 6.267], [10.882, 4.767, 8.402], [6.352, 7.115, 7.336], [8.125, 11.647, 6.496], [1.266, 5.188, 6.511], [8.197, 3.718, 8.945], [9.516, 5.55, 10.959], [11.082, 11.635, 6.815], [1.424, 3.966, 10.012], [0.247, 6.732, 4.03], [2.12, 8.927, 5.117], [9.467, 3.298, 0.07], [2.263, 7.072, 11.37], [0.59, 2.377, 7.682], [9.858, 2.775, 4.163], [1.451, 9.151, 10.39]]}}, "structure_relaxed_by_dft": {"cubic_cell_side_angstrom": 11.877, "positions_angstrom": {"H": [[3.896, 3.409, 6.94], [6.997, 7.635, 1.628], [10.063, 9.047, 6.938], [7.881, 0.565, 8.729], [0.048, 1.253, 10.774], [4.314, 0.558, 4.965], [9.483, 11.362, 2.848], [10.618, 10.964, 9.717], [3.84, 8.081, 8.143], [4.742, 9.029, 9.573], [5.375, 10.917, 4.24], [3.22, 1.405, 10.666], [9.218, 6.723, 7.085], [7.626, 9.802, 2.683], [6.859, 8.612, 10.305], [0.432, 1.976, 2.156], [8.141, 10.798, 9.641], [10.584, 0.39, 0.749], [5.173, 7.157, 7.028], [9.538, 0.852, 10.527], [4.858, 5.223, 11.635], [4.097, 1.487, 2.948], [8.473, 9.407, 0.014], [4.51, 7.602, 2.91], [5.054, 1.313, 11.689], [7.156, 5.244, 1.213], [6.031, 8.995, 5.455], [10.271, 1.395, 3.97], [8.438, 2.802, 0.951], [4.198, 10.359, 11.548], [5.539, 6.832, 9.952], [5.053, 3.7, 2.825], [6.866, 11.65, 11.438], [11.112, 7.782, 11.357], [0.654, 9.992, 11.363], [0.667, 11.672, 2.918], [0.927, 4.112, 11.434], [7.042, 2.823, 2.222]], "N": [[6.796, 3.974, 6.374], [0.667, 8.401, 4.285], [11.37, 10.971, 5.169], [6.058, 2.076, 4.594], [3.544, 7.863, 5.312], [5.042, 11.611, 9.471], [1.736, 1.005, 5.156], [0.071, 3.565, 8.937], [9.532, 3.808, 7.789], [9.429, 8.673, 9.532], [8.236, 1.519, 6.428], [9.166, 6.41, 2.452], [1.207, 3.434, 6.481], [7.942, 10.878, 4.973], [9.724, 8.96, 3.945], [3.501, 11.618, 7.201], [10.933, 8.608, 6.598], [1.706, 1.358, 8.512], [2.34, 10.534, 4.725], [10.632, 3.822, 3.092], [8.804, 4.062, 10.525], [1.439, 5.72, 4.929], [10.478, 6.028, 9.632], [5.744, 1.783, 7.712], [10.204, 4.811, 0.527], [6.387, 11.255, 6.832], [8.503, 6.848, 11.513], [11.066, 1.491, 7.043], [10.532, 6.581, 4.771], [9.503, 11.006, 7.402], [2.538, 5.948, 7.516], [0.295, 8.579, 9.192], [1.78, 8.618, 6.784], [3.195, 3.44, 4.49], [0.134, 6.133, 2.433], [2.462, 10.468, 9.527], [0.529, 10.911, 7.65], [11.619, 5.728, 7.192]], "Si": [[3.101, 11.862, 5.541], [0.479, 9.166, 7.632], [4.105, 10.255, 10.067], [7.144, 4.778, 4.903], [5.912, 0.636, 10.694], [10.862, 7.74, 9.898], [8.233, 8.417, 10.8], [2.803, 5.106, 3.907], [9.702, 2.544, 6.56], [7.406, 2.863, 3.646], [7.084, 1.756, 9.061], [10.616, 1.307, 11.46], [5.113, 0.059, 7.788], [10.512, 5.312, 2.15], [11.143, 9.264, 4.854], [6.296, 10.436, 5.286], [2.807, 2.287, 9.555], [8.715, 10.318, 3.552], [6.442, 4.871, 7.905], [2.03, 11.558, 8.265], [3.099, 7.521, 7.014], [7.903, 6.524, 1.254], [2.508, 5.889, 9.334], [1.59, 5.089, 1.818], [6.973, 6.996, 5.033], [0.464, 3.254, 2.94], [4.552, 2.646, 3.75], [9.155, 7.291, 3.932], [9.435, 10.369, 9.085], [10.541, 6.793, 6.452], [4.503, 6.878, 4.221], [4.612, 3.249, 8.232], [0.945, 11.552, 4.355], [4.362, 6.262, 10.677], [1.629, 2.723, 4.93], [6.653, 2.261, 6.208], [10.861, 4.792, 8.439], [6.635, 7.204, 7.416], [8.113, 11.649, 6.514], [1.282, 5.189, 6.566], [8.203, 3.757, 8.956], [9.514, 5.566, 10.992], [11.086, 11.646, 6.818], [1.384, 4.023, 10.025], [0.278, 6.684, 4.036], [2.145, 8.883, 5.12], [9.516, 3.276, 0.053], [2.347, 7.283, 11.221], [0.549, 2.399, 7.73], [9.735, 2.782, 4.158], [1.478, 9.251, 10.365]]}}, "run_times": ["melt and quenches on learned NEPs in LAMMPS, and an anneal on PET-MAD-S 1.6, 6 runs (126 to 127 atoms): 2,890 to 9,506 s each on 4 vCPUs (AMD EPYC, Intel Xeon).", "r²SCAN+rVV10 relaxation in VASP, 6 runs (126 to 127 atoms): 734 to 2,472 s each on 16 vCPUs (AMD EPYC).", "r²SCAN response to a field in VASP, with no result, 2 runs: 153 to 175 s each on 16 vCPUs (AMD EPYC).", "r²SCAN+rVV10 elastic constants in VASP, 5 runs (126 to 127 atoms): 1,283 to 2,398 s each on 16 vCPUs (AMD EPYC).", "HSE06 levels in VASP, 4 runs (126 to 127 atoms): 137 to 212 s each on 16 vCPUs (AMD EPYC).", "r²SCAN optical spectrum in VASP, 4 runs (126 to 127 atoms): 814 to 1,282 s each on 16 vCPUs (AMD EPYC).", "r²SCAN response to a field in VASP, 2 runs (126 to 127 atoms): 1,982 to 3,988 s each on 16 vCPUs (AMD EPYC).", "r²SCAN+rVV10 force constants in VASP, 2 runs (126 to 127 atoms): 1,056 to 1,130 s each on 16 vCPUs (AMD EPYC).", "r²SCAN response to a field in VASP (again, by damped steps, as the Born charges had missed their sum rule) (127 atoms): 2,128 s on 16 vCPUs (AMD EPYC).", "r²SCAN+rVV10 elastic constants in VASP, with no result: 1,881 s on 16 vCPUs (AMD EPYC)."]}